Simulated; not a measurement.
{"formula": "Na2TlPuO6", "space_group": "P2_1/c", "property": "magnetic ordering temperature, exchange couplings and magnons", "method": {"name": "r²SCAN fit to collinear orders' energies, with a classical Monte Carlo", "program": "The DFT code and UppASD 6.0.2", "known_error": "Our tests had too few crystals with such spins to give its error."}, "notes": ["These values belong to the calculated collinear order, which may well not be the real one, and another order would have others.", "The couplings are from the energies of collinear orders, with the relaxed crystal held. 17 runs were made, in cells of up to 40 atoms. The k-meshes have 16 to 36 points.", "The Curie–Weiss temperature is much rougher than an ordering temperature, and can have the wrong sign where couplings compete.", "With the same couplings, quantum spins S would have mean-field and Curie–Weiss temperatures (S + 1)/S times as large as these classical ones.", "The remaining notes are on the crystal's structure and ground state.", "A partly filled 5f shell has several states in r²SCAN, and a calculation can end in one that is up to 0.1 eV per atom above the lowest, with another gap and another ranking of the magnetic orders.", "r²SCAN puts the filled 5f levels of plutonium too high and the empty ones too low, so the real gap may be much wider than r²SCAN's, as it was by 1.5 to 2 eV in our tests of three dioxides.", "With spin–orbit coupling a gap in r²SCAN is usually too narrow, so it needn't be nearer the real one than the gap without.", "r²SCAN can choose the wrong magnetic order, or give one to a crystal that really has none."], "caution": "Some of these results are doubtful; see the notes after them.", "values": {"neel_temperature_K": null}, "structure": {"cell": {"a": 5.722, "b": 5.752, "c": 9.953, "beta": 123.49}, "sites": [["Na", "4e", 0.2171, 0.0394, 0.7335], ["Tl", "2a", 0, 0, 0], ["Pu", "2d", 0.5, 0, 0.5], ["O", "4e", 0.1421, 0.209, 0.4519], ["O", "4e", 0.2556, 0.7365, 0.4221], ["O", "4e", 0.3968, 0.0639, 0.2846]], "relaxed_in": "r²SCAN", "starting_structure": "a calculated one from the Alexandria database"}, "ground_state": {"method": "r²SCAN", "program": "dft", "energy_above_hull_meV_per_atom": 48, "magnetic_order": "antiferromagnetic"}, "notes_on_the_results": {"notes": ["Because of the f moments of Pu, none of the figures below is given as a value.", "They are fitted to E = −Σ J e·e over pairs of unit vectors, so a positive J favours parallel spins. There are 6 couplings, out to 8.3 Å, which take in those of longer bonds. The fit has no separate term for one bond within that reach, at 8.11 Å, so its coupling is either missing or taken in by others. The fit misses the energies by 0.00 meV per spin, where those energies span 0.81 meV per spin. The spins are Pu 1.0 μB, by the orders' net moments. Spin–orbit coupling is left out, and the functional describes the f moments of Pu badly, so what follows may be far from the truth.", "The chief couplings in meV, each with the first atom's number of such neighbours and how their spins lie: Pu–Pu −0.15 (2 at 5.72 Å, opposed), −0.23 (2 at 5.75 Å, opposed), +0.03 (4 at 5.75 Å, half opposed), −0.03 (4 at 5.86 Å, half opposed), +0.04 (2 at 8.11 Å, parallel), −0.03 (2 at 8.30 Å, parallel).", "All of one atom's couplings add up to: Pu +0.77 meV. In such a sum each counts as positive where it favours this order. In the model, parallel spins lie 0.76 meV per spin above this order, with the structure held.", "Cooled in UppASD, the model ends in a spiral or canted state, 0.06 meV per spin below this order. That gain is 12.7% of the cooled state's energy. In that state the Pu–Pu pairs at 5.75 Å that are opposed in this order have a mean cosine of −0.42, and the Pu–Pu pairs at 8.30 Å that are parallel in this order have a mean cosine of −1.00.", "In a classical Monte Carlo (UppASD) the cooled state orders at 2.1 K, against 3.4 K in mean field. That state isn't the collinear order that was calculated. The Curie–Weiss temperature is −2.9 K for these classical spins.", "The remaining notes are on the crystal's structure and ground state.", "The ground state's moments on plutonium are the spins alone, without the orbital moments that spin–orbit coupling brings. The real moments on plutonium, and their order, may be quite different, or they may vanish.", "The ground state's band edges weren't searched for again with spin–orbit coupling, so its gap with that may be too wide."]}, "run_times": {"this_property": ["r²SCAN single point, 16 runs (spin-polarised): from 18 s (20 atoms, 36 k-points) to 65 s (40 atoms, 16 k-points) on 16 vCPUs, summing to 10 min.", "r²SCAN single point (20 atoms, 36 k-points, spin-polarised): 55 s on 4 vCPUs (Intel Xeon).", "UppASD, classical Heisenberg Monte Carlo temperature scan with the model's ground state (4 spins and 32 couplings per cell, supercells of some thousands of spins): 4.1 min on 16 vCPUs (AMD EPYC).", "Together these used 3.9 vCPU-hours."]}}